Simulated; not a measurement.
{"material": "amorphous Si₀.₇Ti₀.₃O₂ on InP", "family": "amorphous insulators on silicon, germanium and other cubic channels", "design": {"channel": "InP", "host": "Si", "guest": "Ti", "share": 0.3, "nitrogen": 0}, "what": "one cell of amorphous Si₀.₇Ti₀.₃O₂", "formula": "Ti11O74Si26", "method": "Quenched from the melt with the learned potential PET-MAD, which also gave the vibrations, and relaxed with its cell in r²SCAN (our DFT code). The gap with vibrations is from one snapshot, so its difference from the gap at rest is noisy. A gap is at Γ. It passes over one filled level for every 20 anions, and up to as many empty ones that are spread over fewer than ten atoms. The optical permittivity is from r²SCAN in VASP.", "check_against_measurements": {"summary": "This method failed its check, against internal photoemission from one group on 12 channels and photoemission from seven groups on silicon. Between channels, a change in the insulator's conduction edge over the channel's valence edge was 0.68 eV off (root mean square), where 0.5 was allowed and predicting no change gives 0.70. A change of insulator was 0.69 eV off for electrons, against 0.64, and 0.87 for holes, against 0.92. Without silica, both were about twice as far off as predicting no change. Against internal photoemission, the conduction edges of insulators other than silica lay 0.5 eV too low on silicon, on average, and 0.5 eV too high on germanium. Barriers for holes were 0.7 eV too high on average, and Al₂O₃'s and HfO₂'s on silicon 0.9 to 2.3 eV too high. Nine of the alloy channels weren't compared, SiGe among them. The channel's gap, which the barrier for electrons subtracts, is unchecked, as are the density, the permittivity and the bonds.", "properties": {}}, "caveats": ["By our own rule, a cell is partly crystallised if its cations' strongest Bragg peak is over half a perfect crystal's. Glassy ones have 0.15 to 0.4 of it, and some lie between.", "The hybrid's gaps of these glasses can miss those of real films by about 2 eV either way. Silica's is 9.9 eV against a measured 8.9 (Afanas'ev and Stesmans, 2000)."], "quench_ps": 13.8, "partly_crystallised": false, "density_g_cm3": 2.279, "optical_permittivity_zz": 2.465, "gap_ev": {"r2scan": 4.332, "hse06": 5.627, "dielectric_dependent_pbe0": 8.027, "dielectric_dependent_pbe0_with_vibrations": 7.649}, "cations": {"Si": {"anions_around": 4.0, "median_bond_angstrom": 1.619}, "Ti": {"anions_around": 4.273, "median_bond_angstrom": 1.819}}, "largest_force_left_ev_angstrom": 0.041, "structure_from_learned_potential": {"lattice_angstrom": [[12.088, 0.0, 0.0], [0.0, 12.088, 0.0], [0.0, 0.0, 12.088]], "sites_fractional": [["Si", 0.9069, 0.2194, 0.3625], ["O", 0.801, 0.0754, 0.7376], ["Ti", 0.3479, 0.9019, 0.0406], ["O", 0.4874, 0.3976, 0.6762], ["O", 0.4082, 0.6002, 0.6193], ["Si", 0.477, 0.7918, 0.436], ["Si", 0.6485, 0.5056, 0.8583], ["O", 0.9492, 0.9704, 0.1424], ["O", 0.6232, 0.4066, 0.3276], ["O", 0.1832, 0.9537, 0.3044], ["O", 0.3419, 0.5139, 0.787], ["Si", 0.4342, 0.1744, 0.3971], ["Ti", 0.6628, 0.0703, 0.7106], ["O", 0.1482, 0.8957, 0.512], ["O", 0.2562, 0.9133, 0.9231], ["O", 0.0136, 0.1517, 0.7143], ["O", 0.6811, 0.7648, 0.724], ["O", 0.7657, 0.563, 0.8445], ["O", 0.9402, 0.1231, 0.4506], ["Si", 0.4978, 0.5039, 0.0674], ["O", 0.2181, 0.3274, 0.3804], ["O", 0.0925, 0.3478, 0.7531], ["Si", 0.114, 0.8749, 0.3844], ["Si", 0.8698, 0.6213, 0.5205], ["O", 0.968, 0.5069, 0.8388], ["O", 0.9848, 0.6376, 0.4532], ["O", 0.604, 0.5061, 0.985], ["O", 0.2227, 0.1776, 0.7861], ["O", 0.3599, 0.7708, 0.1164], ["O", 0.5626, 0.8112, 0.1809], ["Si", 0.4596, 0.726, 0.194], ["Ti", 0.1144, 0.3856, 0.2908], ["O", 0.5812, 0.0193, 0.8229], ["O", 0.3202, 0.0031, 0.1457], ["O", 0.1012, 0.5345, 0.3017], ["Si", 0.0466, 0.6526, 0.3346], ["Si", 0.6758, 0.1375, 0.1041], ["O", 0.475, 0.2513, 0.2971], ["Ti", 0.9555, 0.0126, 0.7339], ["O", 0.3453, 0.3263, 0.8922], ["O", 0.6051, 0.2065, 0.6833], ["O", 0.9085, 0.7791, 0.019], ["Ti", 0.8901, 0.9831, 0.4568], ["Si", 0.4579, 0.5231, 0.714], ["O", 0.0165, 0.1661, 0.0702], ["O", 0.8035, 0.527, 0.4489], ["Si", 0.0913, 0.4698, 0.8066], ["Si", 0.2953, 0.2023, 0.8947], ["Si", 0.9518, 0.8066, 0.8939], ["Ti", 0.2566, 0.5596, 0.6269], ["O", 0.1294, 0.3406, 0.1475], ["Si", 0.137, 0.2129, 0.106], ["O", 0.7364, 0.9889, 0.3977], ["O", 0.433, 0.7282, 0.3267], ["Ti", 0.6558, 0.902, 0.2489], ["Si", 0.5678, 0.326, 0.2362], ["Si", 0.9161, 0.0994, 0.1283], ["O", 0.3491, 0.0845, 0.3474], ["Si", 0.2567, 0.3059, 0.5074], ["O", 0.1716, 0.2337, 0.5818], ["O", 0.6378, 0.9656, 0.5851], ["O", 0.1394, 0.7493, 0.347], ["O", 0.5688, 0.7333, 0.5094], ["O", 0.381, 0.5084, 0.0011], ["O", 0.8012, 0.1198, 0.0604], ["O", 0.4817, 0.9445, 0.9947], ["O", 0.8812, 0.5743, 0.6468], ["O", 0.9704, 0.7005, 0.2343], ["O", 0.3756, 0.2419, 0.4962], ["O", 0.2491, 0.8104, 0.7315], ["O", 0.3801, 0.8451, 0.5093], ["O", 0.9946, 0.3184, 0.3466], ["O", 0.5498, 0.9049, 0.3849], ["Ti", 0.6834, 0.7966, 0.5945], ["O", 0.9816, 0.9006, 0.3696], ["O", 0.796, 0.2774, 0.4081], ["Ti", 0.251, 0.8114, 0.581], ["O", 0.6571, 0.3811, 0.8061], ["O", 0.6445, 0.0313, 0.1817], ["O", 0.5042, 0.3928, 0.1404], ["O", 0.1362, 0.5576, 0.717], ["O", 0.7802, 0.8318, 0.2205], ["O", 0.2168, 0.6744, 0.5409], ["O", 0.8062, 0.7385, 0.5216], ["O", 0.5563, 0.5729, 0.7869], ["O", 0.1009, 0.9603, 0.7561], ["O", 0.9143, 0.9292, 0.8565], ["O", 0.1799, 0.1489, 0.2164], ["O", 0.5452, 0.1135, 0.4475], ["Si", 0.1725, 0.8716, 0.8254], ["Si", 0.2593, 0.0492, 0.2545], ["O", 0.2205, 0.1932, 0.0052], ["O", 0.589, 0.1398, 0.0033], ["O", 0.399, 0.1196, 0.8989], ["O", 0.9073, 0.7178, 0.8058], ["Si", 0.3082, 0.4535, 0.9041], ["O", 0.6764, 0.3835, 0.5809], ["Si", 0.5129, 0.0575, 0.9296], ["Si", 0.6153, 0.0022, 0.4574], ["Ti", 0.723, 0.403, 0.4416], ["Si", 0.6081, 0.339, 0.6874], ["O", 0.9105, 0.9491, 0.5958], ["O", 0.2647, 0.427, 0.562], ["O", 0.661, 0.2477, 0.1785], ["O", 0.4986, 0.6059, 0.1534], ["Si", 0.8798, 0.5908, 0.7809], ["O", 0.8894, 0.1542, 0.2479], ["O", 0.0863, 0.7933, 0.8927], ["Ti", 0.9159, 0.8218, 0.1605], ["Si", 0.1234, 0.2258, 0.7083], ["O", 0.1758, 0.4687, 0.9137]]}, "structure_after_r2scan": {"lattice_angstrom": [[12.215, 0.157, -0.02], [0.157, 12.179, -0.117], [-0.02, -0.117, 11.959]], "sites_fractional": [["Si", 0.9055, 0.2223, 0.3615], ["O", 0.8069, 0.0834, 0.7427], ["Ti", 0.3527, 0.8982, 0.0373], ["O", 0.4924, 0.392, 0.6753], ["O", 0.4086, 0.5954, 0.6255], ["Si", 0.4804, 0.7928, 0.4371], ["Si", 0.6525, 0.5003, 0.8596], ["O", 0.9525, 0.9684, 0.1357], ["O", 0.6109, 0.4078, 0.334], ["O", 0.1891, 0.9465, 0.3051], ["O", 0.3438, 0.5018, 0.7887], ["Si", 0.4316, 0.1719, 0.3959], ["Ti", 0.6704, 0.0737, 0.7141], ["O", 0.1492, 0.8938, 0.5131], ["O", 0.2526, 0.9075, 0.9259], ["O", 0.0189, 0.1574, 0.7144], ["O", 0.6719, 0.763, 0.7317], ["O", 0.7662, 0.5592, 0.843], ["O", 0.9352, 0.134, 0.4585], ["Si", 0.5022, 0.5011, 0.0689], ["O", 0.2147, 0.3277, 0.3768], ["O", 0.0964, 0.3534, 0.7563], ["Si", 0.1139, 0.875, 0.3837], ["Si", 0.8646, 0.623, 0.5193], ["O", 0.9716, 0.5144, 0.8388], ["O", 0.9779, 0.6399, 0.4513], ["O", 0.609, 0.4963, 0.9877], ["O", 0.2276, 0.1826, 0.781], ["O", 0.3691, 0.7686, 0.1112], ["O", 0.5678, 0.8114, 0.1796], ["Si", 0.4681, 0.7265, 0.1913], ["Ti", 0.1103, 0.3849, 0.2871], ["O", 0.586, 0.0278, 0.8247], ["O", 0.3228, 0.9981, 0.1454], ["O", 0.0945, 0.5338, 0.2983], ["Si", 0.0407, 0.6531, 0.3326], ["Si", 0.6725, 0.1368, 0.1096], ["O", 0.4741, 0.2461, 0.2961], ["Ti", 0.9608, 0.0197, 0.7343], ["O", 0.3369, 0.3238, 0.9096], ["O", 0.6148, 0.2062, 0.6734], ["O", 0.9077, 0.7796, 0.0117], ["Ti", 0.8912, 0.994, 0.4565], ["Si", 0.4583, 0.5154, 0.7178], ["O", 0.0089, 0.1656, 0.0708], ["O", 0.796, 0.535, 0.443], ["Si", 0.0951, 0.4767, 0.8081], ["Si", 0.292, 0.2005, 0.8971], ["Si", 0.95, 0.8068, 0.8859], ["Ti", 0.2588, 0.5614, 0.6264], ["O", 0.1291, 0.3333, 0.1441], ["Si", 0.131, 0.2047, 0.1047], ["O", 0.7365, 0.9949, 0.402], ["O", 0.439, 0.731, 0.3246], ["Ti", 0.6571, 0.9035, 0.2491], ["Si", 0.5629, 0.3247, 0.2399], ["Si", 0.9134, 0.096, 0.1278], ["O", 0.3458, 0.0851, 0.3459], ["Si", 0.2547, 0.3078, 0.5048], ["O", 0.1696, 0.2397, 0.5785], ["O", 0.64, 0.9656, 0.5908], ["O", 0.1321, 0.7476, 0.3469], ["O", 0.5662, 0.7303, 0.5145], ["O", 0.386, 0.5107, 0.0023], ["O", 0.7962, 0.115, 0.0635], ["O", 0.4832, 0.9434, 0.9896], ["O", 0.879, 0.5697, 0.6435], ["O", 0.9666, 0.7025, 0.2309], ["O", 0.3727, 0.2426, 0.4951], ["O", 0.2487, 0.8068, 0.7304], ["O", 0.3819, 0.8486, 0.508], ["O", 0.9942, 0.3148, 0.3393], ["O", 0.5576, 0.9006, 0.3898], ["Ti", 0.6764, 0.7961, 0.6016], ["O", 0.9847, 0.9114, 0.3682], ["O", 0.7951, 0.2876, 0.3985], ["Ti", 0.2547, 0.8106, 0.5786], ["O", 0.6642, 0.3767, 0.8046], ["O", 0.6406, 0.0342, 0.1882], ["O", 0.5012, 0.3918, 0.1424], ["O", 0.14, 0.5613, 0.718], ["O", 0.7839, 0.8396, 0.219], ["O", 0.2235, 0.6742, 0.536], ["O", 0.8016, 0.7406, 0.5298], ["O", 0.5553, 0.5648, 0.792], ["O", 0.1036, 0.9643, 0.7598], ["O", 0.9148, 0.9293, 0.8494], ["O", 0.1726, 0.1385, 0.2144], ["O", 0.5394, 0.1083, 0.4496], ["Si", 0.1711, 0.8692, 0.8248], ["Si", 0.2578, 0.0435, 0.254], ["O", 0.2115, 0.1799, 0.0011], ["O", 0.5825, 0.1397, 0.011], ["O", 0.3973, 0.1187, 0.8994], ["O", 0.9, 0.7182, 0.7998], ["Si", 0.3085, 0.4532, 0.9099], ["O", 0.6817, 0.3879, 0.5809], ["Si", 0.5117, 0.0583, 0.9317], ["Si", 0.6166, 0.0018, 0.4623], ["Ti", 0.7198, 0.4106, 0.4388], ["Si", 0.615, 0.3379, 0.6838], ["O", 0.9178, 0.9575, 0.5946], ["O", 0.2653, 0.4286, 0.56], ["O", 0.6605, 0.2491, 0.1833], ["O", 0.5089, 0.6054, 0.1534], ["Si", 0.8776, 0.5904, 0.779], ["O", 0.8887, 0.1445, 0.2527], ["O", 0.0832, 0.7903, 0.8831], ["Ti", 0.9167, 0.823, 0.1545], ["Si", 0.1256, 0.2314, 0.7073], ["O", 0.178, 0.4784, 0.9173]]}, "run_times": ["r²SCAN and HSE06 on the channel's crystal in our DFT code (8 atoms): 28 s on 16 vCPUs (AMD EPYC).", "melt, quench and vibrations of the glass with PET-MAD, 6 runs (111 atoms): 951 to 2,157 s each on 4 vCPUs (AMD EPYC, Intel Xeon).", "r²SCAN relaxation of the glass in our DFT code, 6 runs (111 atoms): 108 to 285 s each on 16 vCPUs (AMD EPYC).", "levels of the glass in our DFT code, once with HSE06 and twice with dielectric-dependent PBE0, 6 runs (111 atoms): 272 to 908 s each on 16 vCPUs (AMD EPYC, Intel Xeon).", "melt and quench of the insulator on the channel with PET-MAD, 10 runs (250 atoms): 1,313 to 2,666 s each on 16 vCPUs (AMD EPYC).", "r²SCAN relaxation of the stack in our DFT code, 10 runs (250 atoms): 185 to 471 s each on 16 vCPUs (AMD EPYC, Intel Xeon)."]}